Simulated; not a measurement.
{"formula": "K2ZnO2", "space_group": "Ibam", "property": "refractive index and optical absorption", "method": {"name": "r²SCAN by independent particles, moved to HSE06's gap, without excitons, local fields, phonons or spin–orbit coupling", "program": "dft", "known_error": "In our tests on 54 crystals with direct gaps over 1.2 eV, it missed the refractive index measured below the gap by 3% on average, while Abbe numbers were about a quarter too high, and absorption near the edge was often only half the measured."}, "notes": ["The onsets share the error of HSE06's gap. In our tests on 31 oxides and halides of Zn, Cd, Ga, In, Ge, Sn or Sb, HSE06's gap was nearly always narrower than the measured one, by 0.55 eV on average.", "The remaining notes are on the crystal's structure and ground state.", "The gap in r²SCAN is typically 20 to 30% too narrow, by our tests."], "values": {"refractive_index_at_long_wavelengths": 1.73, "electronic_permittivity": 2.99, "refractive_index_at_589_nm": 1.77, "refractive_index_at_589_nm_by_polarisation": {"along a": 1.76, "along b": 1.73, "along c": 1.8}, "birefringence_at_long_wavelengths": 0.064, "birefringence_at_589_nm": 0.071, "abbe_number": 27, "onset_of_direct_absorption_at_1_per_μm_eV": 3.79, "onset_above_band_gap_eV": 0.08, "onset_of_direct_absorption_at_10_per_μm_eV": 4.62, "direct_absorption_at_589_nm_per_μm": 0, "efficiency_of_an_ideal_solar_cell_0.5_μm_thick_by_direct_absorption_percent": 0.3}, "structure": {"cell": {"a": 5.952, "b": 10.438, "c": 5.373}, "sites": [["K", "8j", 0.1372, 0.3475, 0], ["Zn", "4a", 0, 0, 0.25], ["O", "8j", 0.1854, 0.0957, 0]], "relaxed_in": "r²SCAN", "starting_structure": "a calculated one from the Materials Project"}, "ground_state": {"method": "r²SCAN", "program": "dft", "energy_above_hull_meV_per_atom": 0, "magnetic_order": "none"}, "notes_on_the_results": {"notes": ["Every transition is moved up by 1.04 eV, which makes the least direct gap 3.71 eV, as in HSE06. That is also its band gap.", "The transition across r²SCAN's least direct gap, at Γ, is weak: its Kane energy 2|p|²/m is 0.97 eV, as a mean over polarisations (0.00 along a, 2.9 along b and 0.00 along c). The first transition at that point whose mean Kane energy is 1 eV or more lies 0.26 eV higher.", "Some polarisation reaches 1 per μm at 3.72 eV, and at 4.00 eV all of them do, a spread of 0.27 eV. By axis, it is first reached at 3.95 eV along a, 3.72 eV along b and 4.00 eV along c.", "Up to 11 eV, the mean ε₂, smoothed, has peaks of 1.2 at 5.9 eV, 3.0 at 7.5 eV and 2.3 at 9.7 eV."]}, "run_times": {"this_property": ["HSE06 single point with band energies (10 atoms, 75 k-points, bands at 6 k-points): 12 s on 16 vCPUs (AMD EPYC).", "r²SCAN single point with independent-particle optics, 2 runs (10 atoms, 120 k-points): 9 s (1 k-point for the optics, 18 empty bands) and 3.0 min (35 empty bands) on 4 vCPUs (Intel Xeon).", "Together these used 16 vCPU-minutes."]}}